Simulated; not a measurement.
{"formula": "FeRhO4", "space_group": "P2_1/c", "property": "Bader charges", "method": {"name": "r²SCAN+U (U = 2.5 eV on Fe), with Bader's analysis of the density", "program": "our DFT code", "known_error": "In our tests on over 100 crystals, our DFT code's and VASP's mean charges of an element differed by 0.01 e in the median, and by about 0.3 e at most, in perchlorates, where our DFT code's match a calculation with all the electrons."}, "notes": ["Sites are numbered by element in the order of the structure's list, and are given only where an element's atoms differ by 0.05 e or more.", "A Bader charge is not an oxidation state: in a salt it's usually smaller, and in an alloy it also counts how the atoms share the space.", "Our own script averages the atoms' charges, and gives any maximum of the density on a bond between two like atoms of a non-metal or metalloid to those atoms.", "Electrons between the atoms, as in an electride, count as an atom's unless the density has a maximum there.", "The remaining notes are on the crystal's structure and ground state.", "r²SCAN+U can choose the wrong magnetic order, or give one to a crystal that really has none."], "caution": "The crystal's structure or ground state is in some doubt; see the notes after the results.", "structure": {"cell": {"a": 5.456, "b": 4.459, "c": 5.458, "beta": 111.89}, "sites": [["Fe", "2a", 0, 0, 0], ["Rh", "2d", 0.5, 0, 0.5], ["O", "4e", 0.1586, 0.2022, 0.3477], ["O", "4e", 0.3443, 0.7089, 0.6584]], "relaxed_in": "r²SCAN+U (U = 2.5 eV on Fe)", "starting_structure": "a calculated one from the Alexandria database"}, "values": {"mean_charges_e": {"Fe": 1.99, "Rh": 1.81, "O": -0.95}, "charges_of_unlike_sites_e": {"O1": -0.99, "O2": -0.92}, "mean_basin_volumes_Å3": {"Fe": 7.2, "Rh": 10.3, "O": 11.0}}, "ground_state": {"method": "r²SCAN+U", "program": "our DFT code", "energy_above_hull_meV_per_atom": 80, "magnetic_order": "ferrimagnetic"}, "notes_on_the_results": {"notes": ["The remaining notes are on the crystal's structure and ground state.", "The crystal comes out as a metal with its U, which suits insulators: a U favours moments, and an order of charges or orbitals that would open a gap can be missed.", "The ground state leaves out spin–orbit coupling, which is strong on Rh, and can change or remove the moments, and with them the order and any gap."]}, "run_times": {"this_property": ["Our DFT code, r²SCAN+U single point with Bader charges (12 atoms, 720 k-points, spin-polarised): 60 s on 16 vCPUs (AMD EPYC)."]}}